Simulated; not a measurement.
{"material": "amorphous Mg₀.₉B₀.₁O₀.₇₆N₀.₁₉ on Ge", "family": "amorphous insulators on silicon, germanium and other cubic channels", "design": {"channel": "Ge", "host": "Mg", "guest": "B", "share": 0.1, "nitrogen": 0.2}, "what": "one periodic stack of amorphous Mg₀.₉B₀.₁O₀.₇₆N₀.₁₉ and Ge(001), with two interfaces", "formula": "Mg77B9Ge88N19O78", "method": "A stack is periodic, with two abrupt interfaces on Ge(001), and has no native oxide, interlayer, hydrogen or fixed charge. The insulator has just enough extra anions to take the electrons of the faces' cut bonds. The insulator was melted and quenched between the faces by the learned potential PET-MAD, with every mass set to 25 u, under restraints that keep the channel whole, its back bonds free of anions, the anions apart and the film unpolarised. Then r²SCAN relaxed it for up to about eight steps at one k-point, with the channel's inner planes held, and lined up the two sides by the potentials at their atoms. The insulator's edges are medians over 6 cells of the glass alone, which PET-MAD quenched and r²SCAN relaxed. They are from PBE0 with 1/ε∞ of exact exchange, in one snapshot of PET-MAD's zero-point and 300 K vibrations. The channel's edges are HSE06's at r²SCAN's lattice, with the valence edge raised as spin–orbit coupling raises r²SCAN's. The code is our DFT code, but for the channel's lattice and spin–orbit shift and the glass's ε∞, which are VASP's.", "check_against_measurements": {"summary": "This method failed its check, against internal photoemission from one group on 12 channels and photoemission from seven groups on silicon. Between channels, a change in the insulator's conduction edge over the channel's valence edge was 0.68 eV off (root mean square), where 0.5 was allowed and predicting no change gives 0.70. A change of insulator was 0.69 eV off for electrons, against 0.64, and 0.87 for holes, against 0.92. Without silica, both were about twice as far off as predicting no change. Against internal photoemission, the conduction edges of insulators other than silica lay 0.5 eV too low on silicon, on average, and 0.5 eV too high on germanium. Barriers for holes were 0.7 eV too high on average, and Al₂O₃'s and HfO₂'s on silicon 0.9 to 2.3 eV too high. Nine of the alloy channels weren't compared, SiGe among them. The channel's gap, which the barrier for electrons subtracts, is unchecked, as are the density, the permittivity and the bonds.", "properties": {}}, "caveats": ["The potential feels no long-range field, and it sets where the ions near the interface end up, and so the interface's dipole. Melting eight pairs again in r²SCAN moved their mean barriers by up to 0.7 eV, and the standard errors leave that out.", "A stack has a gap if r²SCAN gives it over 0.3 eV at its one k-point. The others are averaged in, and the mean is unsound if they are the majority.", "By our own rule, a cell is partly crystallised if its cations' strongest Bragg peak is over half a perfect crystal's. Glassy ones have 0.15 to 0.4 of it, and some lie between.", "The hybrid's gaps of these glasses can miss those of real films by about 2 eV either way. Silica's is 9.9 eV against a measured 8.9 (Afanas'ev and Stesmans, 2000)."], "this_stack": {"electron_barrier_ev": 1.391, "hole_barrier_ev": 2.252, "r2scan_gap_at_one_k_point_ev": 0.462}, "mean_of_all_stacks": {"electron_barrier_ev": null, "hole_barrier_ev": null, "percent_with_a_gap": 40.0}, "partly_crystallised": false, "strongest_bragg_peak_of_the_cations": 0.12, "mean_atom_of_the_channel_faces": {"bonds_to_insulator_anions": 1.812, "bonds_to_insulator_cations": 0.25, "bonds_along_the_face": 0.125, "share_with_under_four_bonds": 0.125}, "largest_force_left_ev_angstrom": 0.321, "quench_ps": 13.8, "structure_from_learned_potential": {"lattice_angstrom": [[11.361, 0.0, 0.0], [0.0, 11.361, 0.0], [0.0, 0.0, 33.456]], "sites_fractional": [["Ge", 0.033, 0.0075, 0.4125], ["Ge", 0.2304, 0.2343, 0.4272], ["Ge", 0.9576, 0.4992, 0.4376], ["Ge", 0.2987, 0.7814, 0.4346], ["Ge", 0.4763, 0.9682, 0.4309], ["Ge", 0.7636, 0.2765, 0.4327], ["Ge", 0.5138, 0.5227, 0.4263], ["Ge", 0.7227, 0.7302, 0.4165], ["Ge", 0.1126, 0.3887, 0.3902], ["Ge", 0.3814, 0.1243, 0.3864], ["Ge", 0.1534, 0.8631, 0.38], ["Ge", 0.3728, 0.6315, 0.3845], ["Ge", 0.6256, 0.3755, 0.3847], ["Ge", 0.8731, 0.1331, 0.3848], ["Ge", 0.6148, 0.8827, 0.3804], ["Ge", 0.8766, 0.6205, 0.381], ["Ge", 0.0012, 0.2566, 0.3423], ["Ge", 0.2598, 0.0047, 0.3394], ["Ge", 0.0049, 0.7493, 0.3407], ["Ge", 0.2461, 0.4999, 0.3434], ["Ge", 0.5024, 0.2501, 0.3419], ["Ge", 0.7516, 0.0043, 0.3411], ["Ge", 0.4979, 0.7492, 0.3393], ["Ge", 0.7487, 0.4976, 0.3399], ["Ge", 0.125, 0.125, 0.2971], ["Ge", 0.375, 0.375, 0.2971], ["Ge", 0.125, 0.625, 0.2971], ["Ge", 0.375, 0.875, 0.2971], ["Ge", 0.625, 0.125, 0.2971], ["Ge", 0.875, 0.375, 0.2971], ["Ge", 0.625, 0.625, 0.2971], ["Ge", 0.875, 0.875, 0.2971], ["Ge", 0.0, 0.0, 0.2547], ["Ge", 0.25, 0.25, 0.2547], ["Ge", 0.0, 0.5, 0.2547], ["Ge", 0.25, 0.75, 0.2547], ["Ge", 0.5, 0.0, 0.2547], ["Ge", 0.75, 0.25, 0.2547], ["Ge", 0.5, 0.5, 0.2547], ["Ge", 0.75, 0.75, 0.2547], ["Ge", 0.125, 0.375, 0.2122], ["Ge", 0.375, 0.125, 0.2122], ["Ge", 0.125, 0.875, 0.2122], ["Ge", 0.375, 0.625, 0.2122], ["Ge", 0.625, 0.375, 0.2122], ["Ge", 0.875, 0.125, 0.2122], ["Ge", 0.625, 0.875, 0.2122], ["Ge", 0.875, 0.625, 0.2122], ["Ge", 0.0, 0.25, 0.1698], ["Ge", 0.25, 0.0, 0.1698], ["Ge", 0.0, 0.75, 0.1698], ["Ge", 0.25, 0.5, 0.1698], ["Ge", 0.5, 0.25, 0.1698], ["Ge", 0.75, 0.0, 0.1698], ["Ge", 0.5, 0.75, 0.1698], ["Ge", 0.75, 0.5, 0.1698], ["Ge", 0.125, 0.125, 0.1273], ["Ge", 0.375, 0.375, 0.1273], ["Ge", 0.125, 0.625, 0.1273], ["Ge", 0.375, 0.875, 0.1273], ["Ge", 0.625, 0.125, 0.1273], ["Ge", 0.875, 0.375, 0.1273], ["Ge", 0.625, 0.625, 0.1273], ["Ge", 0.875, 0.875, 0.1273], ["Ge", 0.0002, 0.9946, 0.0841], ["Ge", 0.2599, 0.2476, 0.0848], ["Ge", 0.0034, 0.4981, 0.0852], ["Ge", 0.2522, 0.7561, 0.0825], ["Ge", 0.497, 0.9999, 0.0824], ["Ge", 0.7518, 0.246, 0.0872], ["Ge", 0.5032, 0.4943, 0.0826], ["Ge", 0.7536, 0.7477, 0.0832], ["Ge", 0.138, 0.3771, 0.0445], ["Ge", 0.3725, 0.1256, 0.0376], ["Ge", 0.1223, 0.8779, 0.0366], ["Ge", 0.3799, 0.6255, 0.041], ["Ge", 0.6315, 0.3572, 0.042], ["Ge", 0.8626, 0.1149, 0.0448], ["Ge", 0.6296, 0.8744, 0.0414], ["Ge", 0.8872, 0.6258, 0.0405], ["Ge", 0.0077, 0.2377, 0.0121], ["Ge", 0.211, 0.0441, 0.9903], ["Ge", 0.0505, 0.6982, 0.9929], ["Ge", 0.2128, 0.543, 0.0021], ["Ge", 0.5312, 0.2173, 0.9931], ["Ge", 0.7286, 0.011, 0.9944], ["Ge", 0.5195, 0.7428, 0.9965], ["Ge", 0.7919, 0.4584, 0.0043], ["O", 0.5761, 0.7741, 0.7801], ["O", 0.8964, 0.1117, 0.7502], ["Mg", 0.0783, 0.9226, 0.5591], ["O", 0.2724, 0.5559, 0.9534], ["B", 0.7943, 0.8616, 0.6911], ["O", 0.9815, 0.927, 0.8932], ["Mg", 0.5555, 0.7426, 0.5808], ["O", 0.1964, 0.3928, 0.7951], ["Mg", 0.1494, 0.4675, 0.5831], ["Mg", 0.9389, 0.0012, 0.4992], ["Mg", 0.3004, 0.3281, 0.5297], ["O", 0.5696, 0.6392, 0.8509], ["B", 0.1262, 0.2916, 0.7905], ["N", 0.6217, 0.6296, 0.4403], ["Mg", 0.1955, 0.1906, 0.924], ["O", 0.4996, 0.3304, 0.9579], ["O", 0.2484, 0.4891, 0.5295], ["O", 0.7282, 0.307, 0.7704], ["Mg", 0.9261, 0.8806, 0.6257], ["O", 0.7809, 0.7747, 0.4645], ["Mg", 0.1329, 0.6083, 0.513], ["Mg", 0.1838, 0.7862, 0.7768], ["Mg", 0.691, 0.5165, 0.8665], ["Mg", 0.2961, 0.907, 0.708], ["Mg", 0.0516, 0.3956, 0.6726], ["Mg", 0.3628, 0.3481, 0.6923], ["N", 0.2588, 0.7296, 0.4829], ["Mg", 0.8538, 0.3283, 0.9363], ["Mg", 0.374, 0.9278, 0.6104], ["B", 0.805, 0.4338, 0.688], ["Mg", 0.7608, 0.1757, 0.54], ["Mg", 0.8849, 0.5472, 0.7455], ["O", 0.4254, 0.8251, 0.9655], ["O", 0.0169, 0.4491, 0.7264], ["Mg", 0.1265, 0.9934, 0.8655], ["Mg", 0.2525, 0.7122, 0.5967], ["Mg", 0.4476, 0.3077, 0.9007], ["O", 0.7719, 0.0406, 0.4977], ["O", 0.8234, 0.9333, 0.9616], ["Mg", 0.9309, 0.0362, 0.6988], ["Mg", 0.0065, 0.6445, 0.6163], ["Mg", 0.6847, 0.1272, 0.9041], ["O", 0.541, 0.181, 0.877], ["Mg", 0.7406, 0.6626, 0.651], ["Mg", 0.2978, 0.7314, 0.9374], ["Mg", 0.1085, 0.3527, 0.866], ["Mg", 0.6852, 0.8828, 0.4975], ["O", 0.7146, 0.3717, 0.8368], ["O", 0.2711, 0.2466, 0.4777], ["Mg", 0.9083, 0.7812, 0.7746], ["O", 0.1437, 0.2136, 0.7598], ["N", 0.85, 0.7256, 0.6126], ["Mg", 0.6142, 0.2244, 0.8233], ["O", 0.5812, 0.1481, 0.6463], ["N", 0.8686, 0.3761, 0.4543], ["Mg", 0.1566, 0.9622, 0.6371], ["Mg", 0.2995, 0.6599, 0.6809], ["N", 0.4827, 0.6369, 0.7015], ["Mg", 0.5193, 0.9232, 0.7616], ["B", 0.6726, 0.0934, 0.4777], ["Mg", 0.3463, 0.8368, 0.8612], ["Mg", 0.6442, 0.0178, 0.6168], ["B", 0.4696, 0.5762, 0.8728], ["O", 0.4039, 0.7127, 0.555], ["Mg", 0.2727, 0.4985, 0.8989], ["O", 0.0176, 0.0179, 0.6051], ["O", 0.4807, 0.9116, 0.8872], ["B", 0.2614, 0.9858, 0.8029], ["Mg", 0.3665, 0.4198, 0.8021], ["O", 0.7894, 0.6574, 0.7772], ["O", 0.4754, 0.2962, 0.7936], ["N", 0.9775, 0.5843, 0.4828], ["Mg", 0.7625, 0.0481, 0.7912], ["Mg", 0.4346, 0.148, 0.7666], ["N", 0.2689, 0.5552, 0.6291], ["Mg", 0.3222, 0.8459, 0.5275], ["O", 0.8397, 0.6001, 0.8697], ["O", 0.3254, 0.9873, 0.7687], ["O", 0.3094, 0.0697, 0.6376], ["O", 0.468, 0.9396, 0.7056], ["Mg", 0.9363, 0.571, 0.8238], ["Mg", 0.6632, 0.4992, 0.5813], ["Mg", 0.4499, 0.0893, 0.6764], ["O", 0.3135, 0.7481, 0.8119], ["N", 0.8911, 0.2791, 0.5577], ["O", 0.6728, 0.7524, 0.536], ["Mg", 0.2659, 0.2365, 0.6224], ["Mg", 0.5647, 0.7657, 0.9009], ["O", 0.7843, 0.1068, 0.8486], ["N", 0.5757, 0.0627, 0.7934], ["O", 0.8362, 0.1698, 0.9234], ["O", 0.1847, 0.283, 0.574], ["O", 0.5418, 0.8826, 0.6157], ["O", 0.722, 0.8229, 0.8849], ["O", 0.1081, 0.6422, 0.5693], ["O", 0.1531, 0.7864, 0.9643], ["Mg", 0.6502, 0.6748, 0.7373], ["Mg", 0.5077, 0.8046, 0.6706], ["O", 0.1156, 0.5348, 0.874], ["Mg", 0.4909, 0.1051, 0.5242], ["Mg", 0.3715, 0.5951, 0.5115], ["Mg", 0.0677, 0.8225, 0.6986], ["N", 0.4094, 0.3672, 0.6278], ["Mg", 0.4505, 0.9815, 0.9405], ["O", 0.8928, 0.8441, 0.7161], ["Mg", 0.8649, 0.3535, 0.612], ["Mg", 0.6635, 0.2806, 0.6679], ["O", 0.0732, 0.1451, 0.8867], ["O", 0.6235, 0.1062, 0.5661], ["O", 0.0022, 0.4654, 0.622], ["O", 0.375, 0.5305, 0.8469], ["Mg", 0.4888, 0.0372, 0.8476], ["Mg", 0.9192, 0.2112, 0.8666], ["O", 0.2698, 0.3265, 0.8961], ["Mg", 0.185, 0.6584, 0.8414], ["O", 0.3542, 0.009, 0.5157], ["O", 0.6012, 0.6134, 0.6185], ["Mg", 0.4621, 0.6674, 0.8033], ["O", 0.3138, 0.5099, 0.7236], ["O", 0.4699, 0.2774, 0.5397], ["O", 0.8069, 0.9564, 0.6646], ["O", 0.6967, 0.7917, 0.6919], ["O", 0.3723, 0.1889, 0.715], ["Mg", 0.8345, 0.9379, 0.8624], ["O", 0.6978, 0.4768, 0.5252], ["O", 0.3059, 0.0069, 0.8403], ["N", 0.2907, 0.0519, 0.9446], ["N", 0.0558, 0.6636, 0.7891], ["Mg", 0.8335, 0.7546, 0.5571], ["N", 0.7621, 0.5395, 0.6974], ["N", 0.8445, 0.3233, 0.6806], ["O", 0.14, 0.9563, 0.8024], ["O", 0.191, 0.2976, 0.6714], ["Mg", 0.5749, 0.4941, 0.9495], ["Mg", 0.6928, 0.6263, 0.4951], ["Mg", 0.8027, 0.7747, 0.9339], ["Mg", 0.5728, 0.3623, 0.502], ["O", 0.9133, 0.3563, 0.9902], ["O", 0.8244, 0.89, 0.8071], ["O", 0.0718, 0.7961, 0.6426], ["O", 0.5284, 0.4757, 0.894], ["Mg", 0.8657, 0.4059, 0.5154], ["O", 0.2011, 0.7869, 0.8842], ["B", 0.3411, 0.4638, 0.626], ["Mg", 0.9624, 0.5401, 0.9048], ["Mg", 0.2036, 0.1624, 0.7062], ["O", 0.48, 0.5289, 0.7667], ["N", 0.5774, 0.0108, 0.4723], ["Mg", 0.2162, 0.0881, 0.4957], ["Mg", 0.7056, 0.7577, 0.822], ["N", 0.607, 0.0906, 0.9664], ["O", 0.0744, 0.0645, 0.5247], ["O", 0.9442, 0.8494, 0.5285], ["O", 0.6139, 0.6751, 0.9586], ["Mg", 0.1465, 0.5218, 0.7553], ["Mg", 0.5436, 0.5038, 0.6606], ["Mg", 0.5743, 0.3782, 0.7543], ["Mg", 0.9618, 0.0584, 0.9334], ["O", 0.5455, 0.3708, 0.6986], ["Mg", 0.9, 0.2905, 0.7443], ["O", 0.8744, 0.4343, 0.7927], ["O", 0.4161, 0.6647, 0.8987], ["Mg", 0.0604, 0.0634, 0.7636], ["Mg", 0.9513, 0.7652, 0.4758], ["O", 0.98, 0.9192, 0.4511], ["O", 0.1387, 0.1027, 0.4386], ["O", 0.2341, 0.8813, 0.5784], ["O", 0.04, 0.2703, 0.818], ["Mg", 0.5436, 0.2552, 0.5962], ["B", 0.7736, 0.3748, 0.8014], ["Mg", 0.0623, 0.7961, 0.9154], ["N", 0.0829, 0.1451, 0.9755], ["O", 0.3306, 0.8103, 0.6518], ["Mg", 0.04, 0.1806, 0.567], ["O", 0.9558, 0.6817, 0.9453], ["O", 0.7453, 0.4589, 0.9527], ["N", 0.1121, 0.0014, 0.7031], ["N", 0.675, 0.2216, 0.4759], ["O", 0.4682, 0.481, 0.476], ["B", 0.4278, 0.5618, 0.7295], ["O", 0.9536, 0.3709, 0.8938], ["O", 0.2109, 0.7569, 0.7216], ["O", 0.6799, 0.3644, 0.6145]]}, "structure_after_r2scan": {"lattice_angstrom": [[11.361, 0.0, 0.0], [0.0, 11.361, 0.0], [0.0, 0.0, 33.456]], "sites_fractional": [["Ge", 0.0257, 0.0084, 0.412], ["Ge", 0.2251, 0.2332, 0.4265], ["Ge", 0.9491, 0.5001, 0.4383], ["Ge", 0.2848, 0.7781, 0.4334], ["Ge", 0.4666, 0.9643, 0.432], ["Ge", 0.7578, 0.2737, 0.4324], ["Ge", 0.51, 0.5194, 0.4244], ["Ge", 0.7156, 0.7291, 0.4164], ["Ge", 0.1085, 0.3887, 0.3898], ["Ge", 0.3788, 0.1229, 0.3864], ["Ge", 0.1464, 0.8649, 0.3789], ["Ge", 0.3679, 0.6308, 0.3835], ["Ge", 0.6231, 0.3725, 0.3834], ["Ge", 0.8673, 0.1325, 0.384], ["Ge", 0.6081, 0.8834, 0.3806], ["Ge", 0.8727, 0.6215, 0.3805], ["Ge", 0.9988, 0.2555, 0.3425], ["Ge", 0.2579, 0.0043, 0.3394], ["Ge", 0.0025, 0.7482, 0.3401], ["Ge", 0.2438, 0.4984, 0.3427], ["Ge", 0.4989, 0.2479, 0.3412], ["Ge", 0.7479, 0.0012, 0.3409], ["Ge", 0.4964, 0.7474, 0.3394], ["Ge", 0.7469, 0.4964, 0.3399], ["Ge", 0.125, 0.125, 0.2971], ["Ge", 0.375, 0.375, 0.2971], ["Ge", 0.125, 0.625, 0.2971], ["Ge", 0.375, 0.875, 0.2971], ["Ge", 0.625, 0.125, 0.2971], ["Ge", 0.875, 0.375, 0.2971], ["Ge", 0.625, 0.625, 0.2971], ["Ge", 0.875, 0.875, 0.2971], ["Ge", 0.0, 0.0, 0.2547], ["Ge", 0.25, 0.25, 0.2547], ["Ge", 0.0, 0.5, 0.2547], ["Ge", 0.25, 0.75, 0.2547], ["Ge", 0.5, 0.0, 0.2547], ["Ge", 0.75, 0.25, 0.2547], ["Ge", 0.5, 0.5, 0.2547], ["Ge", 0.75, 0.75, 0.2547], ["Ge", 0.125, 0.375, 0.2122], ["Ge", 0.375, 0.125, 0.2122], ["Ge", 0.125, 0.875, 0.2122], ["Ge", 0.375, 0.625, 0.2122], ["Ge", 0.625, 0.375, 0.2122], ["Ge", 0.875, 0.125, 0.2122], ["Ge", 0.625, 0.875, 0.2122], ["Ge", 0.875, 0.625, 0.2122], ["Ge", 0.0, 0.25, 0.1698], ["Ge", 0.25, 0.0, 0.1698], ["Ge", 0.0, 0.75, 0.1698], ["Ge", 0.25, 0.5, 0.1698], ["Ge", 0.5, 0.25, 0.1698], ["Ge", 0.75, 0.0, 0.1698], ["Ge", 0.5, 0.75, 0.1698], ["Ge", 0.75, 0.5, 0.1698], ["Ge", 0.125, 0.125, 0.1273], ["Ge", 0.375, 0.375, 0.1273], ["Ge", 0.125, 0.625, 0.1273], ["Ge", 0.375, 0.875, 0.1273], ["Ge", 0.625, 0.125, 0.1273], ["Ge", 0.875, 0.375, 0.1273], ["Ge", 0.625, 0.625, 0.1273], ["Ge", 0.875, 0.875, 0.1273], ["Ge", 0.003, 0.9878, 0.081], ["Ge", 0.2595, 0.2486, 0.086], ["Ge", 0.0028, 0.4974, 0.0857], ["Ge", 0.252, 0.7538, 0.0827], ["Ge", 0.4968, 0.9987, 0.0828], ["Ge", 0.7534, 0.2444, 0.0872], ["Ge", 0.5048, 0.4912, 0.0831], ["Ge", 0.7493, 0.7512, 0.0839], ["Ge", 0.1348, 0.3719, 0.0451], ["Ge", 0.377, 0.133, 0.0393], ["Ge", 0.1551, 0.8936, 0.0315], ["Ge", 0.3764, 0.6204, 0.0427], ["Ge", 0.631, 0.3535, 0.0414], ["Ge", 0.8615, 0.1125, 0.044], ["Ge", 0.6252, 0.8729, 0.0405], ["Ge", 0.876, 0.6197, 0.0423], ["Ge", 0.0044, 0.2375, 0.0119], ["Ge", 0.2266, 0.0714, 0.989], ["Ge", 0.0326, 0.6532, 0.9942], ["Ge", 0.217, 0.531, 0.0022], ["Ge", 0.5301, 0.2163, 0.9928], ["Ge", 0.7244, 0.0112, 0.9947], ["Ge", 0.5057, 0.7397, 0.9985], ["Ge", 0.7876, 0.4535, 0.0029], ["O", 0.5622, 0.7688, 0.78], ["O", 0.8759, 0.0907, 0.7532], ["Mg", 0.0726, 0.9233, 0.5584], ["O", 0.2721, 0.5565, 0.9531], ["B", 0.781, 0.848, 0.691], ["O", 0.963, 0.8936, 0.8997], ["Mg", 0.5509, 0.7357, 0.5785], ["O", 0.1659, 0.391, 0.7957], ["Mg", 0.127, 0.4619, 0.5803], ["Mg", 0.9289, 0.001, 0.4992], ["Mg", 0.2869, 0.3267, 0.5294], ["O", 0.5705, 0.6334, 0.8506], ["B", 0.0975, 0.2916, 0.7879], ["N", 0.6191, 0.6235, 0.4391], ["Mg", 0.1836, 0.1909, 0.9194], ["O", 0.4903, 0.3259, 0.9574], ["O", 0.2349, 0.4886, 0.5288], ["O", 0.7119, 0.2913, 0.7688], ["Mg", 0.9133, 0.8755, 0.6257], ["O", 0.7727, 0.7784, 0.4634], ["Mg", 0.1198, 0.6108, 0.5136], ["Mg", 0.1719, 0.7984, 0.7792], ["Mg", 0.6871, 0.5076, 0.8662], ["Mg", 0.277, 0.9008, 0.7104], ["Mg", 0.0829, 0.4354, 0.6681], ["Mg", 0.3482, 0.3362, 0.6935], ["N", 0.2418, 0.7243, 0.4808], ["Mg", 0.86, 0.3303, 0.9343], ["Mg", 0.3538, 0.9159, 0.61], ["B", 0.7777, 0.4213, 0.6872], ["Mg", 0.7454, 0.1687, 0.5417], ["Mg", 0.8715, 0.5444, 0.7361], ["O", 0.409, 0.8279, 0.9692], ["O", 0.0256, 0.5237, 0.7136], ["Mg", 0.1291, 0.966, 0.8707], ["Mg", 0.1947, 0.7175, 0.6066], ["Mg", 0.4386, 0.296, 0.9008], ["O", 0.7628, 0.0411, 0.498], ["O", 0.8221, 0.9345, 0.9625], ["Mg", 0.9223, 0.0071, 0.7048], ["Mg", 0.9746, 0.63, 0.6164], ["Mg", 0.6869, 0.1267, 0.9022], ["O", 0.5407, 0.1792, 0.8758], ["Mg", 0.7177, 0.6564, 0.6497], ["Mg", 0.3117, 0.7212, 0.9373], ["Mg", 0.1161, 0.367, 0.8582], ["Mg", 0.6783, 0.8826, 0.4978], ["O", 0.7123, 0.372, 0.8324], ["O", 0.2635, 0.2437, 0.4772], ["Mg", 0.8965, 0.7777, 0.7737], ["O", 0.0813, 0.2372, 0.7513], ["N", 0.8289, 0.7254, 0.6126], ["Mg", 0.5961, 0.2281, 0.8203], ["O", 0.5544, 0.1378, 0.645], ["N", 0.8596, 0.3763, 0.454], ["Mg", 0.1401, 0.9638, 0.6415], ["Mg", 0.2882, 0.6548, 0.6819], ["N", 0.4622, 0.6283, 0.6973], ["Mg", 0.5062, 0.918, 0.7619], ["B", 0.6641, 0.0921, 0.4773], ["Mg", 0.3482, 0.8271, 0.864], ["Mg", 0.6197, 0.0079, 0.6156], ["B", 0.4691, 0.5679, 0.8691], ["O", 0.4228, 0.7076, 0.5424], ["Mg", 0.2826, 0.4983, 0.8965], ["O", 0.0095, 0.0107, 0.6053], ["O", 0.4823, 0.9036, 0.8898], ["B", 0.2533, 0.982, 0.8068], ["Mg", 0.3443, 0.4199, 0.7945], ["O", 0.7838, 0.6448, 0.7761], ["O", 0.4579, 0.2962, 0.7895], ["N", 0.9663, 0.5872, 0.4824], ["Mg", 0.7452, 0.0395, 0.793], ["Mg", 0.4213, 0.1416, 0.7664], ["N", 0.2299, 0.5446, 0.6351], ["Mg", 0.3175, 0.834, 0.5256], ["O", 0.8379, 0.5847, 0.8671], ["O", 0.3115, 0.9772, 0.7715], ["O", 0.2921, 0.0647, 0.6347], ["O", 0.4493, 0.933, 0.7064], ["Mg", 0.9051, 0.5726, 0.8149], ["Mg", 0.649, 0.4865, 0.5802], ["Mg", 0.424, 0.0804, 0.6761], ["O", 0.2979, 0.7457, 0.8155], ["N", 0.8753, 0.2733, 0.5585], ["O", 0.6734, 0.7523, 0.5355], ["Mg", 0.2496, 0.2334, 0.6214], ["Mg", 0.5677, 0.7546, 0.9011], ["O", 0.7891, 0.0951, 0.8499], ["N", 0.5619, 0.0591, 0.7942], ["O", 0.835, 0.171, 0.9245], ["O", 0.1698, 0.2815, 0.573], ["O", 0.521, 0.8705, 0.6157], ["O", 0.7204, 0.8135, 0.8839], ["O", 0.0801, 0.6335, 0.5698], ["O", 0.1106, 0.7942, 0.9871], ["Mg", 0.6324, 0.66, 0.7378], ["Mg", 0.4909, 0.799, 0.6712], ["O", 0.1275, 0.5383, 0.8756], ["Mg", 0.4757, 0.0973, 0.5236], ["Mg", 0.3606, 0.5882, 0.5074], ["Mg", 0.0563, 0.7935, 0.6983], ["N", 0.389, 0.3716, 0.6269], ["Mg", 0.4519, 0.9811, 0.9419], ["O", 0.8821, 0.8238, 0.7151], ["Mg", 0.8522, 0.3413, 0.6149], ["Mg", 0.6418, 0.2658, 0.6671], ["O", 0.0619, 0.1076, 0.8908], ["O", 0.6061, 0.0968, 0.5653], ["O", 0.9837, 0.4557, 0.6207], ["O", 0.3827, 0.5223, 0.8406], ["Mg", 0.4844, 0.0316, 0.8495], ["Mg", 0.9284, 0.1974, 0.8677], ["O", 0.2645, 0.3248, 0.8922], ["Mg", 0.1595, 0.6704, 0.8431], ["O", 0.3402, 0.001, 0.5134], ["O", 0.5858, 0.6021, 0.6159], ["Mg", 0.4494, 0.6599, 0.8036], ["O", 0.3156, 0.4979, 0.7345], ["O", 0.4556, 0.2717, 0.5388], ["O", 0.7973, 0.9463, 0.6666], ["O", 0.6808, 0.7821, 0.6925], ["O", 0.3441, 0.1759, 0.7164], ["Mg", 0.8323, 0.9278, 0.8603], ["O", 0.6828, 0.471, 0.5239], ["O", 0.3035, 0.9969, 0.8437], ["N", 0.3029, 0.0743, 0.9429], ["N", 0.0433, 0.6789, 0.7945], ["Mg", 0.8321, 0.7482, 0.5561], ["N", 0.7357, 0.5288, 0.6949], ["N", 0.8171, 0.3105, 0.6819], ["O", 0.1297, 0.9608, 0.8075], ["O", 0.1805, 0.295, 0.6709], ["Mg", 0.5668, 0.4849, 0.9496], ["Mg", 0.6763, 0.6246, 0.4959], ["Mg", 0.831, 0.7917, 0.9266], ["Mg", 0.5588, 0.3558, 0.5003], ["O", 0.9145, 0.3598, 0.9891], ["O", 0.8075, 0.8807, 0.8061], ["O", 0.0595, 0.7826, 0.6413], ["O", 0.5196, 0.4703, 0.8934], ["Mg", 0.8478, 0.3978, 0.5156], ["O", 0.2027, 0.8017, 0.8949], ["B", 0.3126, 0.4615, 0.6286], ["Mg", 0.9693, 0.5347, 0.8989], ["Mg", 0.173, 0.1605, 0.7063], ["O", 0.5031, 0.536, 0.7628], ["N", 0.5687, 0.0091, 0.4726], ["Mg", 0.2051, 0.0847, 0.4942], ["Mg", 0.6916, 0.7518, 0.8208], ["N", 0.6042, 0.0891, 0.9662], ["O", 0.065, 0.065, 0.5244], ["O", 0.939, 0.8484, 0.5279], ["O", 0.5809, 0.6607, 0.9596], ["Mg", 0.1384, 0.5645, 0.7534], ["Mg", 0.5269, 0.4912, 0.6576], ["Mg", 0.5655, 0.3742, 0.7516], ["Mg", 0.9532, 0.0508, 0.9355], ["O", 0.5249, 0.3576, 0.697], ["Mg", 0.8702, 0.2608, 0.7397], ["O", 0.8708, 0.4167, 0.7833], ["O", 0.4066, 0.6591, 0.8939], ["Mg", 0.0364, 0.0785, 0.7752], ["Mg", 0.9428, 0.7668, 0.4748], ["O", 0.9747, 0.9214, 0.451], ["O", 0.1315, 0.1038, 0.4371], ["O", 0.2248, 0.8625, 0.5753], ["O", 0.0454, 0.2349, 0.8199], ["Mg", 0.5237, 0.2484, 0.5954], ["B", 0.7674, 0.3648, 0.7964], ["Mg", 0.0696, 0.797, 0.9284], ["N", 0.083, 0.1475, 0.9753], ["O", 0.3036, 0.8088, 0.6538], ["Mg", 0.0265, 0.1787, 0.5665], ["O", 0.9662, 0.663, 0.944], ["O", 0.7402, 0.4538, 0.9513], ["N", 0.1027, 0.9857, 0.7044], ["N", 0.6644, 0.2198, 0.4741], ["O", 0.4579, 0.4741, 0.4727], ["B", 0.4274, 0.5569, 0.7295], ["O", 0.9684, 0.3612, 0.8917], ["O", 0.1997, 0.7378, 0.7259], ["O", 0.6603, 0.3524, 0.6143]]}, "definitions": "The barrier for holes is the channel's valence edge less the insulator's, and that for electrons is the insulator's conduction edge less the channel's. By our own rule, the glass's valence edge passes over one filled level for every 20 anions, which in oxides usually puts it 0.2 to 0.7 eV under the highest, and with nitrogen can put it further. Its conduction edge passes over up to as many empty levels that are spread over fewer than ten atoms.", "notes_on_the_results": {"why_null": "Most of this design's stacks have no gap, so charge can cross their interfaces and pin the line-up. The mean barriers are left null, as are those of each stack with no gap."}, "run_times": ["r²SCAN and HSE06 on the channel's crystal in our DFT code (8 atoms): 44 s on 16 vCPUs (Intel Xeon).", "melt, quench and vibrations of the glass with PET-MAD, 6 runs (135 atoms): 2,347 to 3,292 s each on 4 vCPUs (AMD EPYC, Intel Xeon).", "r²SCAN relaxation of the glass in our DFT code, 6 runs (135 atoms): 125 to 458 s each on 16 vCPUs (AMD EPYC, Intel Xeon).", "levels of the glass in our DFT code, once with HSE06 and twice with dielectric-dependent PBE0, 6 runs (135 atoms): 341 to 858 s each on 16 vCPUs (AMD EPYC, Intel Xeon).", "melt and quench of the insulator on the channel with PET-MAD, 10 runs (271 atoms): 1,318 to 2,472 s each on 16 vCPUs (AMD EPYC).", "r²SCAN relaxation of the stack in our DFT code, 10 runs (271 atoms): 247 to 940 s each on 16 vCPUs (AMD EPYC, Intel Xeon)."]}